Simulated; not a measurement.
{"material": "monolayer HfS₂ on ZrTe₂", "family": "contacts to monolayer semiconductors", "design": {"channel": "HfS2", "contact": "ZrTe2", "face": null}, "system": "monolayer HfS₂ on ZrTe₂", "channel": "HfS₂", "contact": "ZrTe₂", "contact_structure": "1T", "contact_face": "(0001)", "method": "One unstrained sheet on a slab of the contact, relaxed in r²SCAN+rVV10 by our DFT code, with 0.1 eV of Gaussian smearing, from a structure that the learned potential PET-MAD had chosen and relaxed. The free sheet's HSE06 band edges, with spin–orbit shifts from r²SCAN in VASP, are placed by the electrostatic potential at the sheet's innermost atoms. The values are the cells' weighted mean.", "check_against_measurements": {"summary": "Against published spectra of 18 monolayers on clean conductors (such as those of Bruix et al.), hole barriers were 0.20 eV off (root mean square, and 0.64 at worst), and the change from one channel to another 0.13 eV off, while three monolayer transistors' electron barriers (Xing et al. and Liu et al.) were 0.16 to 0.63 eV under the calculated ones. The change from one contact to another is much less sure: in those spectra it was 0.23 eV off, no better than predicting no change (0.20), and in devices, mostly of thicker flakes that were calculated as one sheet, it was 0.34 eV off against 0.42, a gain that rests on one laboratory's series, with only 5 of 14 large calculated changes measured at half their size or more. One more measured contact gave no result, as its relaxation didn't settle. A later comparison, with one spectrum each of MoSSe, WSSe, PtTe₂, phosphorene, arsenene and PbI₂ (such as that of Sakano et al.), was worse: their hole barriers were 0.38 eV off (0.73 for phosphorene), and a change of channel 0.41 eV, against 0.73 for predicting none. Beyond those, only the dichalcogenides of Mo and W, PtSe₂, InSe and GaSe were compared. The other properties, the metallic compounds and most of the other contacts weren't.", "properties": {"electron barrier": {"bar": "missed, with an error of 0.23 eV in a change of contact in spectra, against 0.20 for predicting no change, though it met the bar in devices and, over all the spectra, for a change of channel", "least_change_taken_as_resolved": "0.45 eV"}, "hole barrier": {"bar": "missed, with an error of 0.23 eV in a change of contact in spectra, against 0.20 for predicting no change, though it met the bar in devices and, over all the spectra, for a change of channel", "least_change_taken_as_resolved": "0.45 eV"}}, "failed": {"a barrier's change between two contacts, against spectra": "an error in a change of 0.23 eV, against a bar of 0.40 and 0.20 for predicting no change, though it beat that against devices"}}, "limits": "This is an ideal, clean and static contact to an undoped sheet, unlike a metal that is evaporated straight onto one. The free sheet's edges are moved rigidly, which leaves out the contact's screening of the gap and the mixing of their states. Barriers read from transistors can be far lower. Only pure Fe, Co and Ni have spin, and no charge density wave is looked for, though a contact's free top layer can relax into one. The sheet can shift one thin slab's work function by up to about 0.3 eV.", "definitions": "The electron barrier is the sheet's conduction edge less the Fermi level, and the hole barrier the Fermi level less its valence edge. The spacing is between the two facing planes of atoms. The work of separation parts the two without letting either relax.", "free_sheet": {"structure": "1T", "lattice_A": [3.633, 3.633], "ionisation_energy_eV": 6.946, "electron_affinity_eV": 4.893}, "values": {"electron_barrier_eV": 0.293, "hole_barrier_eV": 1.76, "work_function_of_slab_underside_eV": 5.033, "vacuum_level_change_on_adding_sheet_eV": 0.149, "rigid_work_of_separation_J_per_m2": 0.233, "spacing_between_outer_planes_A": 3.47}, "cells": [{"contact_thickness": "2 layers", "contact_strains": [0.0099, 0.0099], "area_A2": 182.91, "weight": 0.447, "values": {"electron_barrier_eV": 0.301, "hole_barrier_eV": 1.752, "work_function_of_slab_underside_eV": 5.051, "vacuum_level_change_on_adding_sheet_eV": 0.138, "rigid_work_of_separation_J_per_m2": 0.232, "spacing_between_outer_planes_A": 3.463}, "largest_force_eV_per_A": 0.007, "structure_from_learned_potential": {"cell_A": [[14.533, 0.0, 0.0], [-7.266, 12.586, 0.0], [0.0, 0.0, 30.791]], "symbols": ["Hf", "S", "S", "Hf", "S", "S", "Hf", "S", "S", "Hf", "S", "S", "Hf", "S", "S", "Hf", "S", "S", "Hf", "S", "S", "Hf", "S", "S", "Hf", "S", "S", "Hf", "S", "S", "Hf", "S", "S", "Hf", "S", "S", "Hf", "S", "S", "Hf", "S", "S", "Hf", "S", "S", "Hf", "S", "S", "Te", "Te", "Te", "Te", "Te", "Te", "Te", "Te", "Te", "Te", "Te", "Te", "Te", "Zr", "Zr", "Zr", "Zr", "Zr", "Zr", "Zr", "Zr", "Zr", "Zr", "Zr", "Zr", "Zr", "Te", "Te", "Te", "Te", "Te", "Te", "Te", "Te", "Te", "Te", "Te", "Te", "Te", "Te", "Te", "Te", "Te", "Te", "Te", "Te", "Te", "Te", "Te", "Te", "Te", "Te", "Zr", "Zr", "Zr", "Zr", "Zr", "Zr", "Zr", "Zr", "Zr", "Zr", "Zr", "Zr", "Zr", "Te", "Te", "Te", "Te", "Te", "Te", "Te", "Te", "Te", "Te", "Te", "Te", "Te"], "positions_A": [[7.184, 4.894, 22.36], [7.173, 7.002, 23.778], [9.012, 5.942, 20.948], [5.373, 8.042, 22.316], [5.369, 10.154, 23.723], [7.214, 9.071, 20.891], [3.554, 11.183, 22.276], [3.56, 13.269, 23.729], [5.374, 12.236, 20.844], [1.733, 14.328, 22.324], [1.73, 16.413, 23.783], [3.54, 15.399, 20.903], [10.822, 4.886, 22.378], [10.837, 6.999, 23.79], [12.614, 5.93, 20.907], [9.009, 8.04, 22.369], [9.01, 10.17, 23.743], [10.822, 9.059, 20.899], [7.191, 11.185, 22.288], [7.204, 13.288, 23.707], [9.012, 12.218, 20.829], [5.37, 14.325, 22.299], [5.398, 16.41, 23.754], [7.169, 15.38, 20.838], [14.456, 4.886, 22.298], [14.477, 6.984, 23.733], [16.265, 5.936, 20.842], [12.644, 8.034, 22.335], [12.647, 10.155, 23.728], [14.442, 9.071, 20.853], [10.827, 11.184, 22.287], [10.814, 13.292, 23.7], [12.641, 12.234, 20.836], [9.005, 14.329, 22.251], [9.011, 16.415, 23.705], [10.828, 15.392, 20.824], [18.086, 4.894, 22.282], [18.078, 6.989, 23.721], [19.93, 5.95, 20.885], [16.273, 8.037, 22.278], [16.273, 10.137, 23.706], [18.102, 9.083, 20.845], [14.457, 11.182, 22.276], [14.438, 13.274, 23.722], [16.268, 12.25, 20.847], [12.635, 14.332, 22.279], [12.61, 16.417, 23.735], [14.464, 15.408, 20.887], [-0.003, 0.01, 17.39], [3.916, 0.97, 17.393], [1.128, 3.888, 17.389], [-1.672, 6.799, 17.366], [-4.482, 9.691, 17.374], [7.841, 1.933, 17.369], [5.037, 4.836, 17.374], [2.237, 7.756, 17.376], [-0.552, 10.66, 17.378], [11.751, 2.917, 17.368], [8.946, 5.812, 17.35], [6.139, 8.711, 17.368], [3.36, 11.62, 17.375], [1.683, 1.609, 15.649], [5.595, 2.564, 15.639], [2.802, 5.48, 15.637], [0.009, 8.391, 15.629], [-2.792, 11.29, 15.641], [9.513, 3.538, 15.625], [6.705, 6.443, 15.625], [3.913, 9.353, 15.628], [1.126, 12.252, 15.629], [-1.102, 4.518, 15.636], [-3.908, 7.423, 15.628], [7.819, 10.326, 15.638], [12.304, 0.64, 15.635], [-0.547, 2.266, 13.884], [3.357, 3.228, 13.885], [0.569, 6.139, 13.876], [-2.231, 9.051, 13.876], [-5.029, 11.952, 13.886], [7.267, 4.193, 13.877], [4.471, 7.104, 13.872], [1.682, 10.011, 13.867], [6.15, 0.325, 13.878], [11.191, 5.172, 13.877], [8.384, 8.081, 13.877], [5.594, 10.982, 13.874], [10.07, 1.292, 13.872], [0.0, 0.0, 10.499], [3.913, 0.968, 10.499], [1.118, 3.873, 10.499], [-1.677, 6.777, 10.499], [-4.472, 9.682, 10.499], [7.825, 1.936, 10.499], [5.031, 4.841, 10.499], [2.236, 7.745, 10.499], [-0.559, 10.65, 10.499], [11.738, 2.904, 10.499], [8.943, 5.809, 10.499], [6.149, 8.713, 10.499], [3.354, 11.618, 10.499], [1.677, 1.614, 8.751], [5.59, 2.582, 8.751], [2.795, 5.486, 8.751], [0.0, 8.391, 8.751], [-2.795, 11.295, 8.751], [9.502, 3.55, 8.751], [6.708, 6.454, 8.751], [3.913, 9.359, 8.751], [1.118, 12.263, 8.751], [-1.118, 4.518, 8.751], [-3.913, 7.422, 8.751], [7.825, 10.327, 8.751], [12.297, 0.645, 8.751], [-0.559, 2.259, 7.0], [3.354, 3.227, 7.0], [0.559, 6.132, 7.0], [-2.236, 9.036, 7.0], [-5.031, 11.94, 7.0], [7.266, 4.195, 7.0], [4.472, 7.1, 7.0], [1.677, 10.004, 7.0], [6.149, 0.323, 7.0], [11.179, 5.163, 7.0], [8.384, 8.068, 7.0], [5.59, 10.972, 7.0], [10.061, 1.291, 7.0]]}, "structure_after_dft": {"cell_A": [[14.533, 0.0, 0.0], [-7.266, 12.586, 0.0], [0.0, 0.0, 30.791]], "symbols": ["Hf", "S", "S", "Hf", "S", "S", "Hf", "S", "S", "Hf", "S", "S", "Hf", "S", "S", "Hf", "S", "S", "Hf", "S", "S", "Hf", "S", "S", "Hf", "S", "S", "Hf", "S", "S", "Hf", "S", "S", "Hf", "S", "S", "Hf", "S", "S", "Hf", "S", "S", "Hf", "S", "S", "Hf", "S", "S", "Te", "Te", "Te", "Te", "Te", "Te", "Te", "Te", "Te", "Te", "Te", "Te", "Te", "Zr", "Zr", "Zr", "Zr", "Zr", "Zr", "Zr", "Zr", "Zr", "Zr", "Zr", "Zr", "Zr", "Te", "Te", "Te", "Te", "Te", "Te", "Te", "Te", "Te", "Te", "Te", "Te", "Te", "Te", "Te", "Te", "Te", "Te", "Te", "Te", "Te", "Te", "Te", "Te", "Te", "Te", "Zr", "Zr", "Zr", "Zr", "Zr", "Zr", "Zr", "Zr", "Zr", "Zr", "Zr", "Zr", "Zr", "Te", "Te", "Te", "Te", "Te", "Te", "Te", "Te", "Te", "Te", "Te", "Te", "Te"], "positions_A": [[7.187, 4.899, 22.298], [7.175, 7.006, 23.721], [9.014, 5.942, 20.882], [5.378, 8.046, 22.248], [5.373, 10.154, 23.66], [7.22, 9.073, 20.822], [3.557, 11.187, 22.209], [3.56, 13.267, 23.67], [5.378, 12.239, 20.776], [1.734, 14.333, 22.26], [1.729, 16.412, 23.73], [3.539, 15.401, 20.838], [10.822, 4.888, 22.316], [10.84, 6.998, 23.735], [12.614, 5.928, 20.842], [9.014, 8.042, 22.303], [9.013, 10.17, 23.686], [10.826, 9.061, 20.832], [7.196, 11.188, 22.22], [7.205, 13.286, 23.649], [9.018, 12.222, 20.765], [5.371, 14.328, 22.234], [5.398, 16.407, 23.698], [7.171, 15.381, 20.775], [14.457, 4.886, 22.235], [14.481, 6.982, 23.674], [16.266, 5.934, 20.776], [12.646, 8.034, 22.269], [12.651, 10.152, 23.671], [14.443, 9.072, 20.789], [10.831, 11.186, 22.225], [10.817, 13.292, 23.645], [12.64, 12.236, 20.772], [9.008, 14.331, 22.189], [9.013, 16.415, 23.648], [10.83, 15.392, 20.76], [18.089, 4.897, 22.217], [18.081, 6.991, 23.66], [19.933, 5.95, 20.818], [16.276, 8.038, 22.211], [16.276, 10.136, 23.644], [18.105, 9.084, 20.778], [14.458, 11.185, 22.212], [14.438, 13.273, 23.665], [16.267, 12.254, 20.784], [12.638, 14.337, 22.216], [12.611, 16.42, 23.68], [14.463, 15.412, 20.823], [-0.004, 0.004, 17.352], [3.915, 0.964, 17.357], [1.128, 3.883, 17.354], [-1.673, 6.797, 17.33], [-4.484, 9.69, 17.334], [7.842, 1.925, 17.335], [5.034, 4.828, 17.341], [2.236, 7.751, 17.34], [-0.556, 10.656, 17.34], [11.755, 2.912, 17.333], [8.945, 5.807, 17.32], [6.136, 8.708, 17.333], [3.36, 11.615, 17.34], [1.68, 1.617, 15.606], [5.594, 2.574, 15.596], [2.799, 5.488, 15.593], [0.004, 8.4, 15.582], [-2.796, 11.3, 15.592], [9.512, 3.547, 15.583], [6.704, 6.45, 15.584], [3.91, 9.359, 15.581], [1.125, 12.261, 15.583], [-1.106, 4.528, 15.592], [-3.913, 7.431, 15.582], [7.817, 10.332, 15.591], [12.303, 0.648, 15.59], [-0.548, 2.264, 13.844], [3.357, 3.223, 13.846], [0.568, 6.135, 13.836], [-2.236, 9.045, 13.834], [-5.034, 11.948, 13.844], [7.268, 4.188, 13.838], [4.471, 7.097, 13.833], [1.68, 10.006, 13.826], [6.148, 0.32, 13.837], [11.188, 5.167, 13.836], [8.379, 8.073, 13.836], [5.589, 10.978, 13.833], [10.069, 1.29, 13.832], [0.0, 0.0, 10.622], [3.913, 0.968, 10.622], [1.118, 3.873, 10.622], [-1.677, 6.777, 10.622], [-4.472, 9.682, 10.622], [7.825, 1.936, 10.622], [5.031, 4.841, 10.622], [2.236, 7.745, 10.622], [-0.559, 10.65, 10.622], [11.738, 2.904, 10.622], [8.943, 5.809, 10.622], [6.149, 8.713, 10.622], [3.354, 11.618, 10.622], [1.677, 1.614, 8.873], [5.59, 2.582, 8.873], [2.795, 5.486, 8.873], [0.0, 8.391, 8.873], [-2.795, 11.295, 8.873], [9.502, 3.55, 8.873], [6.708, 6.454, 8.873], [3.913, 9.359, 8.873], [1.118, 12.263, 8.873], [-1.118, 4.518, 8.873], [-3.913, 7.422, 8.873], [7.825, 10.327, 8.873], [12.297, 0.645, 8.873], [-0.559, 2.259, 7.118], [3.354, 3.227, 7.118], [0.559, 6.132, 7.118], [-2.236, 9.036, 7.118], [-5.031, 11.94, 7.118], [7.266, 4.195, 7.118], [4.472, 7.1, 7.118], [1.677, 10.004, 7.118], [6.149, 0.323, 7.118], [11.179, 5.163, 7.118], [8.384, 8.068, 7.118], [5.59, 10.972, 7.118], [10.061, 1.291, 7.118]]}}, {"contact_thickness": "2 layers", "contact_strains": [-0.008, -0.008], "area_A2": 217.21, "weight": 0.553, "values": {"electron_barrier_eV": 0.287, "hole_barrier_eV": 1.766, "work_function_of_slab_underside_eV": 5.017, "vacuum_level_change_on_adding_sheet_eV": 0.158, "rigid_work_of_separation_J_per_m2": 0.234, "spacing_between_outer_planes_A": 3.476}, "largest_force_eV_per_A": 0.008, "structure_from_learned_potential": {"cell_A": [[-1.817, -15.732, 0.0], [12.716, -9.439, 0.0], [0.0, 0.0, 30.918]], "symbols": ["Hf", "S", "S", "Hf", "S", "S", "Hf", "S", "S", "Hf", "S", "S", "Hf", "S", "S", "Hf", "S", "S", "Hf", "S", "S", "Hf", "S", "S", "Hf", "S", "S", "Hf", "S", "S", "Hf", "S", "S", "Hf", "S", "S", "Hf", "S", "S", "Hf", "S", "S", "Hf", "S", "S", "Hf", "S", "S", "Hf", "S", "S", "Hf", "S", "S", "Hf", "S", "S", "Te", "Te", "Te", "Te", "Te", "Te", "Te", "Te", "Te", "Te", "Te", "Te", "Te", "Te", "Te", "Te", "Zr", "Zr", "Zr", "Zr", "Zr", "Zr", "Zr", "Zr", "Zr", "Zr", "Zr", "Zr", "Zr", "Zr", "Zr", "Zr", "Te", "Te", "Te", "Te", "Te", "Te", "Te", "Te", "Te", "Te", "Te", "Te", "Te", "Te", "Te", "Te", "Te", "Te", "Te", "Te", "Te", "Te", "Te", "Te", "Te", "Te", "Te", "Te", "Te", "Te", "Te", "Te", "Zr", "Zr", "Zr", "Zr", "Zr", "Zr", "Zr", "Zr", "Zr", "Zr", "Zr", "Zr", "Zr", "Zr", "Zr", "Zr", "Te", "Te", "Te", "Te", "Te", "Te", "Te", "Te", "Te", "Te", "Te", "Te", "Te", "Te", "Te", "Te"], "positions_A": [[4.539, -32.01, 22.487], [4.536, -29.908, 23.916], [6.355, -30.956, 21.067], [2.724, -28.86, 22.48], [2.724, -26.76, 23.905], [4.555, -27.81, 21.053], [0.908, -25.717, 22.472], [0.903, -23.622, 23.914], [2.723, -24.66, 21.046], [9.994, -35.152, 22.483], [9.992, -33.054, 23.913], [11.808, -34.101, 21.033], [8.178, -32.01, 22.481], [8.186, -29.91, 23.912], [9.991, -30.961, 21.032], [6.361, -28.859, 22.502], [6.361, -26.753, 23.916], [8.175, -27.818, 21.044], [4.543, -25.713, 22.479], [4.551, -23.62, 23.918], [6.36, -24.665, 21.028], [2.728, -22.571, 22.505], [2.731, -20.461, 23.917], [4.538, -21.53, 21.053], [0.91, -19.418, 22.489], [0.915, -17.316, 23.907], [2.733, -18.38, 21.035], [11.805, -32.009, 22.483], [11.805, -29.906, 23.909], [13.632, -30.956, 21.07], [9.994, -28.863, 22.472], [9.993, -26.765, 23.905], [11.815, -27.811, 21.032], [8.174, -25.716, 22.479], [8.168, -23.618, 23.917], [9.986, -24.656, 21.054], [6.36, -22.57, 22.478], [6.363, -20.467, 23.905], [8.184, -21.518, 21.045], [4.546, -19.422, 22.479], [4.537, -17.32, 23.906], [6.357, -18.37, 21.031], [2.726, -16.276, 22.462], [2.729, -14.182, 23.906], [4.546, -15.216, 21.034], [0.913, -13.132, 22.487], [0.914, -11.027, 23.908], [2.726, -12.083, 21.031], [11.809, -25.718, 22.479], [11.814, -23.622, 23.917], [13.618, -24.668, 21.033], [9.989, -22.569, 22.505], [9.991, -20.459, 23.914], [11.809, -21.526, 21.069], [8.176, -19.421, 22.473], [8.177, -17.326, 23.908], [9.998, -18.374, 21.032], [8.179, -18.878, 17.537], [5.005, -16.524, 17.539], [1.829, -14.147, 17.541], [-1.363, -11.79, 17.522], [8.64, -14.938, 17.521], [5.444, -12.588, 17.53], [2.28, -10.221, 17.538], [-0.903, -7.862, 17.549], [9.082, -11.008, 17.542], [5.914, -8.644, 17.542], [2.73, -6.295, 17.521], [-0.452, -3.927, 17.537], [9.544, -7.081, 17.541], [6.366, -4.703, 17.532], [3.175, -2.353, 17.54], [0.014, -0.003, 17.532], [9.55, -17.054, 15.76], [6.364, -14.692, 15.759], [3.185, -12.328, 15.748], [0.012, -9.964, 15.76], [10.001, -13.111, 15.754], [6.82, -10.756, 15.764], [3.646, -8.399, 15.756], [0.457, -6.037, 15.76], [10.454, -9.184, 15.764], [7.276, -6.822, 15.763], [4.096, -4.459, 15.761], [0.916, -2.107, 15.75], [9.087, -20.984, 15.755], [5.916, -18.621, 15.748], [2.733, -16.262, 15.768], [-0.443, -13.905, 15.763], [7.274, -16.775, 13.965], [4.092, -14.422, 13.966], [0.91, -12.058, 13.966], [10.452, -19.135, 13.966], [7.723, -12.841, 13.968], [4.55, -10.481, 13.964], [1.366, -8.124, 13.966], [10.906, -15.206, 13.966], [8.18, -8.911, 13.97], [5.005, -6.549, 13.969], [1.823, -4.193, 13.966], [11.356, -11.268, 13.964], [6.818, -20.714, 13.964], [3.634, -18.347, 13.967], [0.464, -15.988, 13.968], [9.997, -23.074, 13.97], [8.175, -18.879, 10.569], [4.996, -16.519, 10.569], [1.817, -14.159, 10.569], [-1.362, -11.799, 10.569], [8.629, -14.946, 10.569], [5.45, -12.586, 10.569], [2.271, -10.226, 10.569], [-0.908, -7.866, 10.569], [9.083, -11.013, 10.569], [5.904, -8.653, 10.569], [2.725, -6.293, 10.569], [-0.454, -3.933, 10.569], [9.537, -7.08, 10.569], [6.358, -4.72, 10.569], [3.179, -2.36, 10.569], [0.0, 0.0, 10.569], [9.537, -17.043, 8.786], [6.358, -14.684, 8.786], [3.179, -12.324, 8.786], [0.0, -9.964, 8.786], [9.991, -13.11, 8.786], [6.812, -10.75, 8.786], [3.633, -8.391, 8.786], [0.454, -6.031, 8.786], [10.446, -9.177, 8.786], [7.266, -6.817, 8.786], [4.087, -4.458, 8.786], [0.908, -2.098, 8.786], [9.083, -20.976, 8.786], [5.904, -18.617, 8.786], [2.725, -16.257, 8.786], [-0.454, -13.897, 8.786], [7.266, -16.781, 7.0], [4.087, -14.421, 7.0], [0.908, -12.062, 7.0], [10.446, -19.141, 7.0], [7.721, -12.848, 7.0], [4.542, -10.488, 7.0], [1.362, -8.128, 7.0], [10.9, -15.208, 7.0], [8.175, -8.915, 7.0], [4.996, -6.555, 7.0], [1.817, -4.195, 7.0], [11.354, -11.275, 7.0], [6.812, -20.714, 7.0], [3.633, -18.354, 7.0], [0.454, -15.995, 7.0], [9.991, -23.074, 7.0]]}, "structure_after_dft": {"cell_A": [[-1.817, -15.732, 0.0], [12.716, -9.439, 0.0], [0.0, 0.0, 30.918]], "symbols": ["Hf", "S", "S", "Hf", "S", "S", "Hf", "S", "S", "Hf", "S", "S", "Hf", "S", "S", "Hf", "S", "S", "Hf", "S", "S", "Hf", "S", "S", "Hf", "S", "S", "Hf", "S", "S", "Hf", "S", "S", "Hf", "S", "S", "Hf", "S", "S", "Hf", "S", "S", "Hf", "S", "S", "Hf", "S", "S", "Hf", "S", "S", "Hf", "S", "S", "Hf", "S", "S", "Te", "Te", "Te", "Te", "Te", "Te", "Te", "Te", "Te", "Te", "Te", "Te", "Te", "Te", "Te", "Te", "Zr", "Zr", "Zr", "Zr", "Zr", "Zr", "Zr", "Zr", "Zr", "Zr", "Zr", "Zr", "Zr", "Zr", "Zr", "Zr", "Te", "Te", "Te", "Te", "Te", "Te", "Te", "Te", "Te", "Te", "Te", "Te", "Te", "Te", "Te", "Te", "Te", "Te", "Te", "Te", "Te", "Te", "Te", "Te", "Te", "Te", "Te", "Te", "Te", "Te", "Te", "Te", "Zr", "Zr", "Zr", "Zr", "Zr", "Zr", "Zr", "Zr", "Zr", "Zr", "Zr", "Zr", "Zr", "Zr", "Zr", "Zr", "Te", "Te", "Te", "Te", "Te", "Te", "Te", "Te", "Te", "Te", "Te", "Te", "Te", "Te", "Te", "Te"], "positions_A": [[4.542, -32.006, 22.41], [4.54, -29.907, 23.846], [6.356, -30.956, 20.985], [2.729, -28.856, 22.403], [2.728, -26.758, 23.834], [4.557, -27.81, 20.973], [0.911, -25.713, 22.395], [0.905, -23.621, 23.841], [2.724, -24.658, 20.964], [9.997, -35.15, 22.402], [9.995, -33.054, 23.841], [11.809, -34.099, 20.954], [8.18, -32.007, 22.402], [8.188, -29.911, 23.842], [9.993, -30.961, 20.954], [6.364, -28.858, 22.421], [6.363, -26.753, 23.843], [8.176, -27.818, 20.965], [4.546, -25.71, 22.397], [4.552, -23.62, 23.842], [6.362, -24.663, 20.949], [2.728, -22.568, 22.42], [2.733, -20.464, 23.846], [4.54, -21.527, 20.972], [0.913, -19.415, 22.41], [0.914, -17.318, 23.84], [2.734, -18.373, 20.962], [11.81, -32.005, 22.402], [11.807, -29.905, 23.838], [13.632, -30.951, 20.985], [9.997, -28.86, 22.395], [9.993, -26.764, 23.833], [11.817, -27.808, 20.957], [8.177, -25.713, 22.397], [8.171, -23.618, 23.842], [9.989, -24.654, 20.972], [6.364, -22.567, 22.397], [6.366, -20.469, 23.834], [8.186, -21.516, 20.965], [4.548, -19.42, 22.402], [4.541, -17.323, 23.84], [6.358, -18.367, 20.957], [2.729, -16.273, 22.394], [2.731, -14.179, 23.84], [4.545, -15.217, 20.962], [0.915, -13.129, 22.41], [0.917, -11.026, 23.838], [2.728, -12.083, 20.957], [11.81, -25.713, 22.402], [11.814, -23.62, 23.846], [13.623, -24.667, 20.961], [9.994, -22.564, 22.42], [9.994, -20.459, 23.842], [11.815, -21.523, 20.985], [8.179, -19.417, 22.396], [8.179, -17.327, 23.838], [10.0, -18.37, 20.954], [8.175, -18.881, 17.494], [5.003, -16.529, 17.494], [1.826, -14.15, 17.494], [-1.369, -11.794, 17.475], [8.64, -14.938, 17.476], [5.441, -12.59, 17.484], [2.278, -10.226, 17.494], [-0.905, -7.866, 17.505], [9.081, -11.007, 17.494], [5.914, -8.649, 17.494], [2.729, -6.302, 17.475], [-0.452, -3.929, 17.494], [9.539, -7.086, 17.493], [6.362, -4.706, 17.483], [3.171, -2.358, 17.494], [0.014, -0.006, 17.482], [9.543, -17.046, 15.71], [6.359, -14.685, 15.707], [3.179, -12.321, 15.693], [0.005, -9.958, 15.709], [9.996, -13.102, 15.7], [6.814, -10.75, 15.708], [3.641, -8.394, 15.701], [0.452, -6.03, 15.709], [10.45, -9.176, 15.707], [7.269, -6.815, 15.707], [4.089, -4.453, 15.706], [0.912, -2.1, 15.693], [9.079, -20.977, 15.701], [5.91, -18.614, 15.693], [2.728, -16.256, 15.716], [-0.448, -13.896, 15.706], [7.274, -16.779, 13.92], [4.089, -14.426, 13.922], [0.908, -12.057, 13.919], [10.449, -19.139, 13.923], [7.722, -12.846, 13.923], [4.548, -10.488, 13.916], [1.364, -8.127, 13.923], [10.903, -15.208, 13.923], [8.178, -8.914, 13.924], [5.0, -6.553, 13.922], [1.818, -4.199, 13.92], [11.356, -11.271, 13.916], [6.814, -20.716, 13.916], [3.632, -18.35, 13.922], [0.462, -15.992, 13.922], [9.995, -23.075, 13.922], [8.175, -18.879, 10.711], [4.996, -16.519, 10.711], [1.817, -14.159, 10.711], [-1.362, -11.799, 10.711], [8.629, -14.946, 10.711], [5.45, -12.586, 10.711], [2.271, -10.226, 10.711], [-0.908, -7.866, 10.711], [9.083, -11.013, 10.711], [5.904, -8.653, 10.711], [2.725, -6.293, 10.711], [-0.454, -3.933, 10.711], [9.537, -7.08, 10.711], [6.358, -4.72, 10.711], [3.179, -2.36, 10.711], [0.0, 0.0, 10.711], [9.537, -17.043, 8.93], [6.358, -14.684, 8.93], [3.179, -12.324, 8.93], [0.0, -9.964, 8.93], [9.991, -13.11, 8.93], [6.812, -10.75, 8.93], [3.633, -8.391, 8.93], [0.454, -6.031, 8.93], [10.446, -9.177, 8.93], [7.266, -6.817, 8.93], [4.087, -4.458, 8.93], [0.908, -2.098, 8.93], [9.083, -20.976, 8.93], [5.904, -18.617, 8.93], [2.725, -16.257, 8.93], [-0.454, -13.897, 8.93], [7.266, -16.781, 7.142], [4.087, -14.421, 7.142], [0.908, -12.062, 7.142], [10.446, -19.141, 7.142], [7.721, -12.848, 7.142], [4.542, -10.488, 7.142], [1.362, -8.128, 7.142], [10.9, -15.208, 7.142], [8.175, -8.915, 7.142], [4.996, -6.555, 7.142], [1.817, -4.195, 7.142], [11.354, -11.275, 7.142], [6.812, -20.714, 7.142], [3.633, -18.354, 7.142], [0.454, -15.995, 7.142], [9.991, -23.074, 7.142]]}}], "run_times": ["starting structure from the learned potential PET-MAD, 2 runs (126 to 153 atoms): 29 to 47 s each on 16 vCPUs (AMD EPYC).", "r²SCAN+rVV10 relaxation in our DFT code, 2 runs (126 to 153 atoms): 767 to 1,421 s each on 60 vCPUs (AMD EPYC).", "r²SCAN+rVV10 single point in our DFT code, 2 runs (126 to 153 atoms): 186 to 300 s each on 60 vCPUs (AMD EPYC).", "r²SCAN+rVV10 single points on the whole and its two parts in our DFT code, 2 runs (126 to 153 atoms): 259 to 323 s each on 60 vCPUs (AMD EPYC, Intel Xeon)."]}